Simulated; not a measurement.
{"formula": "PdCu4Zn", "space_group": "C2/m", "property": "relaxed structure and formation energy", "method": {"name": "r²SCAN", "program": "dft", "known_error": "On alloys and other crystals with few anions or none in our tests, it missed measured formation enthalpies by 0.05 eV per atom and volumes by 1.5% on average. Its competing phases and elements may have used any of our builds. Put on one zero, their energies agreed within 0.13 meV per atom in nine of ten, but about one magnetic run in fifty ended in another state."}, "notes": ["A learned potential took the relaxation's first steps, and DFT finished it. No distortion of lower symmetry was looked for, except any that an order of spins or orbitals brings, so the crystal may be unstable against one.", "The hull is built from a list of measured and predicted phases of these elements, in the same method. Most of those were relaxed by a learned potential and then loosely by DFT, which in a few left the potential's cell as it was.", "In our tests the cohesive energies of 22 transition metals missed by 0.4 eV per atom on average, and a compound carries its elements' errors in proportion.", "The states at the Fermi level are averaged over about 0.1 eV.", "A label such as Cu1 counts that element's sites, in the structure's order.", "The formation energy is relative to fcc Pd (ferromagnetic in r²SCAN, unlike the real metal; the moments lower that metal by about 10 meV per Pd atom), fcc Cu and hcp Zn.", "Our list of phases has no other structure of this formula, so none was compared."], "values": {"formation_energy_eV_per_atom": -0.141, "energy_above_hull_meV_per_atom": 58, "cohesive_energy_eV_per_atom": 3.67, "band_gap_eV": 0.0, "states_at_fermi_level_per_eV_per_atom": 0.25, "unenhanced_sommerfeld_coefficient_mJ_per_K2_per_mol_of_atoms": 0.59, "density_g_per_cm3": 9.54, "volume_Å3_per_atom": 12.36, "magnetic_order": "none", "dimensions_of_bonding": 3, "is_polar": false, "nearest_neighbours_Å": {"Cu–Cu": 2.54, "Cu–Zn": 2.55, "Pd–Zn": 2.58}, "neighbours": {"Pd": "2 Zn at 2.58 Å and 10 Cu (2 at 2.59 and 8 at 2.62 Å) [cuboctahedron]", "Cu1": "7 Cu at 2.54 to 2.63 Å, 3 Zn (1 at 2.55 and 2 at 2.62 Å) and 2 Pd at 2.62 Å [cuboctahedron]", "Cu2": "7 Cu at 2.55 to 2.63 Å, 2 Zn at 2.59 Å and 3 Pd (1 at 2.59 and 2 at 2.62 Å) [cuboctahedron]", "Zn": "10 Cu (2 at 2.55, 4 at 2.59 and 4 at 2.62 Å) and 2 Pd at 2.58 Å [cuboctahedron]"}, "shortest_distances_of_other_pairs_Å": {"Pd–Pd": 3.7, "Zn–Zn": 3.7}, "lowest_mixture_of_other_formulas": [{"formula": "Cu", "share_of_atoms": 0.667}, {"formula": "PdZn", "space_group": "P4/mmm", "share_of_atoms": 0.333, "formation_energy_eV_per_atom": -0.596, "structure_is_from": "the Materials Project"}], "energy_above_that_mixture_meV_per_atom": 58}, "structure": {"cell": {"a": 8.203, "b": 3.704, "c": 5.155, "beta": 108.72}, "sites": [["Pd", "2a", 0, 0, 0], ["Cu", "4i", 0.3278, 0, 0.6617], ["Cu", "4i", 0.3333, 0, 0.1703], ["Zn", "2c", 0, 0, 0.5]], "relaxed_in": "r²SCAN", "before_relaxation": {"source": "a calculated one from the Alexandria database", "space_group": "C2/m", "cell": {"a": 8.333, "b": 3.716, "c": 5.274, "beta": 108.67}, "sites": [["Pd", "2a", 0, 0, 0], ["Cu", "4i", 0.3282, 0, 0.662], ["Cu", "4i", 0.3326, 0, 0.1694], ["Zn", "2c", 0, 0, 0.5]]}}, "notes_on_the_results": {"notes": ["No lower state came from starting with parallel or opposed spins."]}, "run_times": {"relaxation_and_ground_state": ["The learned potential PET-MAD, first guess at the structure, which DFT may not use (6 atoms): 15 s on 4 vCPUs (AMD EPYC).", "r²SCAN single point, 9 runs (6 atoms): from 9 s (480 k-points, light settings) to 21 s (1,200 k-points) on 4 vCPUs (AMD EPYC), summing to 1.9 min.", "r²SCAN single point, 4 runs (12 atoms, spin-polarised, light settings): from 12 s (240 k-points) to 22 s (288 k-points) on 16 vCPUs (AMD EPYC), summing to 61 s.", "r²SCAN relaxation, 2 runs (6 atoms): 10 s (480 k-points, 6 steps) and 16 s (1,200 k-points, 5 steps) on 16 vCPUs (AMD EPYC).", "r²SCAN single point with band energies (6 atoms, 576 k-points, bands at 860 k-points): 10 s on 16 vCPUs (AMD EPYC).", "Together these used 34 vCPU-minutes."]}}